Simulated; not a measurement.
{"formula": "TeSe2", "space_group": "C2", "property": "Seebeck coefficient against doping and temperature", "of": {"carriers": "holes"}, "method": {"name": "Boltzmann equation at a constant relaxation time, on HSE06's bands with spin–orbit coupling, as our own script fitted them to its levels and r²SCAN's", "program": "The DFT code and BoltzTraP2 26.3.1", "known_error": "In our tests on 16 doped crystals with gaps under 1 eV in r²SCAN, it missed 66 measured coefficients by 20 μV/K in the median, and nine in ten by under 70."}, "notes": ["BoltzTraP2 interpolated the bands from 671 k-points that symmetry leaves distinct, and misses further points near the edges by about 4 meV.", "Each mass is that of one parabolic band with as many holes and the same conductivity or Seebeck coefficient.", "The values without an axis are for grains of all orientations side by side. In so low a symmetry the axes are the conductivity's principal ones, which are found anew at each doping and temperature.", "While one sign of carrier conducts, the coefficient depends on how the relaxation time changes with energy, and not on its length. The second set of values has scattering in proportion to the density of states, which in doped crystals missed measurements by more, nearly always falling short, and sometimes had the wrong sign.", "Doping only moves the Fermi level in the static crystal's bands, which is crude at 10²¹ per cm³. Phonon drag and polarons are left out, and whether the crystal can be so doped or so heated isn't calculated.", "The remaining notes are on the crystal's structure and ground state.", "Without spin–orbit coupling, a narrow gap in r²SCAN+rVV10 of a compound of Sb, Te, Hg or Tl can be too wide as well as too narrow."], "caution": "Some of these results are doubtful; see the notes after them.", "structure": {"cell": {"a": 7.6, "b": 4.257, "c": 5.345, "beta": 91.11}, "sites": [["Te", "2a", 0, 0, 0], ["Se", "4c", 0.1157, 0.6172, 0.6599]], "relaxed_in": "r²SCAN+rVV10", "starting_structure": "a calculated one from the Materials Project"}, "values": {"net_doping_per_cm3": [1e+18, 1e+19, 1e+20, 1e+21], "seebeck_coefficient_microvolt_per_K": {"300 K": [510, 317, 157, 47], "600 K": [634, 437, 249, 87], "900 K": [672, 492, 297, 118]}, "seebeck_coefficient_with_scattering_by_density_of_states_microvolt_per_K": {"300 K": [422, 232, 82, 36], "600 K": [542, 346, 169, 61], "900 K": [518, 416, 229, 84]}, "seebeck_coefficient_by_axis_microvolt_per_K": {"best conducting": {"300 K": [515, 323, 165, 47], "600 K": [641, 444, 255, 87], "900 K": [678, 497, 302, 119]}, "second": {"300 K": [499, 306, 148, 45], "600 K": [622, 426, 239, 83], "900 K": [660, 483, 289, 114]}, "third": {"300 K": [513, 318, 148, 49], "600 K": [627, 430, 242, 88], "900 K": [665, 488, 295, 120]}}, "conductivity_over_relaxation_time_1e18_per_ohm_m_s": {"300 K": [0.089, 0.89, 8.7, 82], "600 K": [0.086, 0.86, 8.5, 78], "900 K": [0.083, 0.82, 8.1, 73]}, "conductivity_over_relaxation_time_by_axis_1e18_per_ohm_m_s": {"best conducting": {"300 K": [0.14, 1.4, 14, 150], "600 K": [0.14, 1.4, 15, 140], "900 K": [0.14, 1.4, 14, 130]}, "second": {"300 K": [0.071, 0.7, 6.4, 52], "600 K": [0.062, 0.62, 6.0, 50], "900 K": [0.058, 0.56, 5.5, 47]}, "third": {"300 K": [0.055, 0.55, 5.5, 46], "600 K": [0.051, 0.51, 5.0, 44], "900 K": [0.049, 0.47, 4.7, 42]}}, "undoped_seebeck_coefficient_microvolt_per_K": {"600 K": -109, "900 K": 22}, "undoped_seebeck_coefficient_with_scattering_by_density_of_states_microvolt_per_K": {"600 K": -759, "900 K": -460}, "undoped_seebeck_coefficient_by_axis_microvolt_per_K": {"best conducting": {"600 K": -62, "900 K": 74}, "second": {"600 K": -153, "900 K": -34}, "third": {"600 K": -172, "900 K": -45}}, "undoped_conductivity_over_relaxation_time_1e18_per_ohm_m_s": {"600 K": 0.00028, "900 K": 0.017}, "undoped_conductivity_over_relaxation_time_by_axis_1e18_per_ohm_m_s": {"best conducting": {"600 K": 0.00044, "900 K": 0.028}, "second": {"600 K": 0.00021, "900 K": 0.013}, "third": {"600 K": 0.00018, "900 K": 0.011}}, "undoped_carriers_of_each_sign_per_cm3": {"600 K": 1300000000000000.0, "900 K": 1e+17}, "fermi_level_below_the_valence_band_top_eV": {"300 K": [-0.08, -0.02, 0.07, 0.24], "600 K": [-0.23, -0.11, 0.02, 0.23], "900 K": [-0.41, -0.23, -0.04, 0.21]}, "conductivity_mass_in_electron_masses": {"300 K": [0.32, 0.32, 0.32, 0.35], "600 K": [0.33, 0.33, 0.33, 0.36], "900 K": [0.35, 0.35, 0.35, 0.38]}, "seebeck_mass_in_electron_masses": {"300 K": [1.1, 1.2, 1.4, 1.6], "600 K": [1.5, 1.5, 1.6, 1.5], "900 K": [1.5, 1.5, 1.5, 1.5]}, "highest_power_factor_over_relaxation_time_1e10_W_per_m_K2_s": {"300 K": 30, "600 K": 73, "900 K": 110}, "doping_at_that_power_factor_per_cm3": {"300 K": 4e+20, "600 K": 4e+20, "900 K": 6e+20}, "seebeck_coefficient_at_that_power_factor_microvolt_per_K": {"300 K": 98, "600 K": 143, "900 K": 160}, "with_a_coefficient_of_at_least_100_microvolt_per_K": {"highest_power_factor_over_relaxation_time_1e10_W_per_m_K2_s": {"300 K": 29}, "doping_at_that_power_factor_per_cm3": {"300 K": 3e+20}, "seebeck_coefficient_at_that_power_factor_microvolt_per_K": {"300 K": 101}}, "gap_of_these_bands_eV": 1.05}, "ground_state": {"method": "r²SCAN+rVV10", "program": "dft", "energy_above_hull_meV_per_atom": 0, "magnetic_order": "none"}, "notes_on_the_results": {"notes": ["The bands are r²SCAN's, corrected by a fit to HSE06's own levels at 78 k-points. Near the edges the fit misses a point that is left out of it by about 6 meV, on average.", "The bands have a gap of 1.05 eV, against a gap of 0.70 eV in r²SCAN with spin–orbit coupling.", "Within 0.3 eV of their top, the valence bands have maxima at a point near k = (0.97, 0.28, −0.44) (4 valleys, in one spin–orbit branch), at a point near k = (1, 0.21, −0.5) (2 valleys, in one spin–orbit branch, 0.09 eV lower) and at a point near k = (1, 0.33, −0.47) (2 valleys, in one spin–orbit branch, 0.29 eV lower). Here k is in the reciprocal axes of the conventional cell. Valleys with a barrier of under 15 meV between them count as one. Where the coupling parts the spins, a valley that is named for a point may lie beside it.", "The undoped crystal's own electrons and holes change the coefficient by 10 μV/K or more up to 10¹⁸ per cm³ at 900 K, and the second set's often at heavier doping and lower temperature too. Those values hang on the gap, and on giving electrons and holes the same relaxation time.", "The undoped values hang on the gap, and the coefficient above all on the assumption that electrons and holes have the same relaxation time. At 900 K the two sets disagree even in its sign, so the bands alone don't settle it. At 600 K they hold only for a perfect crystal, since a real one's defects can outnumber so few carriers. At 600 K the coefficient can be tens of μV/K off, since the sums count no state over 18 kT from the Fermi level. At 300 K the gap is too wide for the sums to give them.", "The highest power factor is sought among the dopings of 10¹⁷ to 10²¹ per cm³ that give the coefficient the carriers' own sign, and leave the Fermi level within 0.5 eV of the gap. At 300 K its coefficient is under 100 μV/K in size, so the carriers' own conduction of heat would leave a poor thermoelectric."]}, "run_times": {"this_property": ["r²SCAN single point, 2 runs (3 atoms): 6 s (120 k-points) and 12 s (480 k-points) on 4 vCPUs (AMD EPYC).", "r²SCAN single point with band energies, 3 runs (3 atoms, 120 k-points): from 5 s (bands at 8 k-points) to 11 s (bands at 192 k-points) on 4 vCPUs (AMD EPYC), summing to 24 s.", "r²SCAN+SOC single point with band energies, 5 runs (3 atoms, 120 k-points): from 10 s (bands at 134 k-points) to 12 s (bands at 154 k-points) on 16 vCPUs (AMD EPYC), summing to 55 s.", "r²SCAN+SOC single point with band energies, 3 runs (3 atoms, 120 k-points): from 10 s (bands at 14 k-points) to 13 s (bands at 34 k-points) on 4 vCPUs (AMD EPYC), summing to 36 s.", "Gaussian-process model of a hybrid's correction to the bands, 3 runs: 2 to 3 s each on 4 vCPUs (AMD EPYC), summing to 8 s.", "HSE06+SOC single point with band energies, 2 runs (3 atoms, 90 k-points, light settings): 37 s (bands at 20 k-points) and 46 s (bands at 28 k-points) on 16 vCPUs (AMD EPYC).", "BoltzTraP2, band interpolation and Boltzmann transport (3 atoms, 10 bands, 671 irreducible k-points): 17 s on 4 vCPUs (AMD EPYC).", "BoltzTraP2, band interpolation and search for valleys (3 atoms, 10 bands, 671 irreducible k-points): 12 s on 4 vCPUs (AMD EPYC).", "Together these used 44 vCPU-minutes."]}}